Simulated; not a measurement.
{"formula": "Sr2CuAu4Si3", "space_group": "P-4m2", "property": "electric field gradients and quadrupole couplings", "method": {"name": "r²SCAN", "program": "dft", "known_error": "These runs use's own PAW data, which differ from the ground state's."}, "notes": ["The gradients are for atoms at rest. Vzz is the tensor's principal value of largest size. A coupling is the size of eQVzz/h, for the isotope's tabulated quadrupole moment Q (Stone, IAEA, INDC(NDS)-0833, 2021). A site's number counts its element's sites in the structure's order.", "Spin–orbit coupling is left out, which can move the gradients at and beside Au. In our tests it moved some heavy elements' by next to nothing, and Bi's in Bi₂Se₃ by over half."], "caution": "Some of these results are doubtful; see the notes after them.", "structure": {"cell": {"a": 4.423, "c": 10.146}, "sites": [["Sr", "2g", 0, 0.5, 0.2463], ["Cu", "1a", 0, 0, 0], ["Au", "1c", 0.5, 0.5, 0.5], ["Au", "1d", 0, 0, 0.5], ["Au", "2g", 0, 0.5, 0.8751], ["Si", "1b", 0.5, 0.5, 0], ["Si", "2g", 0, 0.5, 0.6317]], "relaxed_in": "r²SCAN", "starting_structure": "a calculated one from the Alexandria database"}, "values": {"sites": {"Sr": {"Vzz_1e21_V_per_m2": -0.82, "asymmetry": 0.39, "isotope": "87Sr", "quadrupole_coupling_size_MHz": 6.04, "highest_NQR_line_MHz": 0.995}, "Cu": {"Vzz_1e21_V_per_m2": 3.49, "asymmetry": 0.0, "isotope": "63Cu", "quadrupole_coupling_size_MHz": 18.5, "highest_NQR_line_MHz": 9.27}, "Au1": {"Vzz_1e21_V_per_m2": -3.67, "asymmetry": 0.0, "Vzz_axis": "along c", "isotope": "197Au", "quadrupole_coupling_size_MHz": 48.6, "highest_NQR_line_MHz": 24.3}, "Au2": {"Vzz_1e21_V_per_m2": -3.29, "asymmetry": 0.0, "Vzz_axis": "along c", "isotope": "197Au", "quadrupole_coupling_size_MHz": 43.5, "highest_NQR_line_MHz": 21.7}, "Au3": {"Vzz_1e21_V_per_m2": 21.7, "asymmetry": 0.3, "Vzz_axis": "at right angles to c", "isotope": "197Au", "quadrupole_coupling_size_MHz": 287, "highest_NQR_line_MHz": 145}, "Si1": {"Vzz_1e21_V_per_m2": -0.52, "asymmetry": 0.0}, "Si2": {"Vzz_1e21_V_per_m2": 0.17, "asymmetry": 0.34}}}, "ground_state": {"method": "r²SCAN", "program": "dft", "energy_above_hull_meV_per_atom": 47, "magnetic_order": "none"}, "notes_on_the_results": {"notes": ["By Löwdin's projections in the DFT code, Au1's d orbitals hold 9.58 electrons, and dxy + dx²−y² − (dxz + dyz)/2 − dz² is +0.01, with z along the axis of Vzz; Au2's d orbitals hold 9.58 electrons, and dxy + dx²−y² − (dxz + dyz)/2 − dz² is +0.02, with z along the axis of Vzz; Au3's d orbitals hold 9.57 electrons, and dxy + dx²−y² − (dxz + dyz)/2 − dz² is −0.07, with z along the axis of Vzz. These counts move charge from anions to cations, so they compare only between sites with like neighbours, and to about 0.03 electron. A positive imbalance makes Vzz more positive, but uneven p orbitals, which aren't counted, often outweigh it.", "The gradient at Au1, Au2 and Au3 is less sure than the known error says. Those of linear gold(I) were 11 to 38% too small, and those of square-planar gold(III) up to 1.9 mm/s off, most of all where the measured one is near zero.", "At Sr, Cu, Si1 and Si2, a coarser mesh of k-points may change the gradient by up to a quarter, or by 0.04 × 10²¹ V/m² where it is small."]}, "run_times": {"this_property": ["r²SCAN single point with electric field gradients (10 atoms, 1,960 k-points): 3.2 min on 4 vCPUs (Intel Xeon).", "r²SCAN single point with electric field gradients on a coarser k-mesh as a check (10 atoms, 968 k-points): 94 s on 4 vCPUs (Intel Xeon).", "r²SCAN single point (10 atoms, 432 k-points): 43 s on 4 vCPUs (AMD EPYC).", "Together these used 22 vCPU-minutes."]}}